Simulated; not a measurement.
{"formula": "MgIrTlH6", "space_group": "P312", "property": "refractive index and optical absorption", "method": {"name": "r²SCAN with spin–orbit coupling, by independent particles, with the shift that would give HSE06's gap without the coupling, and without excitons, local fields or phonons", "program": "dft", "known_error": "In our tests it missed 15 measured gaps of compounds of Tl, Pb or Bi by 0.4 eV on average, mostly too low, and eight refractive indices were 4% too high."}, "notes": ["Each transition is smeared by 0.1 eV, which limits how well an onset is placed.", "The onsets share the error of HSE06's gap. In our tests on nine compounds of Pd, Pt or Ir without moments, none an oxide, fluoride or chloride, HSE06 missed the measured gap by 0.3 eV on average, either way.", "The remaining notes are on the crystal's structure and ground state.", "The gap in r²SCAN is typically 20 to 30% too narrow, by our tests.", "With spin–orbit coupling a gap in r²SCAN is usually too narrow, so it needn't be nearer the real one than the gap without."], "caution": "Some of these results are doubtful; see the notes after them.", "structure": {"cell": {"a": 4.743, "c": 5.798}, "sites": [["Mg", "1a", 0, 0, 0], ["Ir", "1c", "1/3", "2/3", 0], ["Tl", "1f", "2/3", "1/3", 0.5], ["H", "6l", 0.0522, 0.3963, 0.1777]], "relaxed_in": "r²SCAN", "starting_structure": "a calculated one from the Alexandria database"}, "values": {"refractive_index_at_long_wavelengths": 2.24, "electronic_permittivity": 5.02, "refractive_index_at_589_nm": 2.36, "refractive_index_at_589_nm_by_polarisation": {"across c": 2.29, "along c": 2.49}, "birefringence_at_long_wavelengths": 0.168, "birefringence_at_589_nm": 0.207, "abbe_number": null, "onset_of_direct_absorption_at_1_per_μm_eV": 3.46, "onset_above_band_gap_eV": 1.3, "onset_of_direct_absorption_at_10_per_μm_eV": 3.9, "direct_absorption_at_589_nm_per_μm": 0, "efficiency_of_an_ideal_solar_cell_0.5_μm_thick_by_direct_absorption_percent": 1.2}, "ground_state": {"method": "r²SCAN", "program": "dft", "energy_above_hull_meV_per_atom": 27, "magnetic_order": "none"}, "notes_on_the_results": {"notes": ["Every transition is moved up by 0.85 eV, which without the coupling would make the least direct gap 3.44 eV, as in HSE06. The coupling narrows r²SCAN's least direct gap by 0.52 eV, to 2.06 eV, which the shift makes 2.92 eV. It narrows r²SCAN's band gap by 0.24 eV, and the same change turns the 2.40 eV in HSE06 into 2.16 eV.", "Direct absorption that is under 1 per μm, but can still matter in a thick piece, begins at the least direct gap of 2.92 eV.", "The polarisations' onsets lie close together: their spread, from where one reaches 1 per μm to where all do, is 0.08 eV.", "Up to 10 eV, the mean ε₂, smoothed by 0.1 eV, has a peak of 7.6 at 5.2 eV.", "The mean index rises by 0.0962 from 656 to 486 nm, for an Abbe number of 14.1, which doesn't count, since with phonons the crystal would absorb some of that light across its indirect gap.", "Sunlight (AM1.5G) offers 11.3 mA/cm² above the band gap of 2.16 eV, of which a film 500 nm thick on a mirror, with no reflection at its front, absorbs 0.8 by direct transitions. With only the radiative loss of a perfect absorber with that gap, a film's efficiency would be 1.2%. With so indirect a gap a real film also absorbs with a phonon's help, as silicon does, and could be far more efficient.", "Without the coupling, by the same functional and shift, absorption would reach 1 per μm at 3.56 eV, which is 1.16 eV above its band gap of 2.40 eV; the spread between polarisations would be 0.16 eV; the index at 589 nm would be 2.32; a film's efficiency would be 0.7%."]}, "run_times": {"this_property": ["r²SCAN single point (9 atoms, 448 k-points): 8 s on 4 vCPUs (Intel Xeon).", "HSE06 single point with band energies (9 atoms, 81 k-points, bands at 4 k-points): 14 s on 16 vCPUs (Intel Xeon).", "r²SCAN+SOC single point with band energies (9 atoms, 81 k-points, with a search for the band edges over many further k-points): 13 s on 16 vCPUs (Intel Xeon).", "r²SCAN+SOC single point with independent-particle optics (9 atoms, 180 k-points, 22,500-point k-mesh for the optics, 108 bands): 15 min on 16 vCPUs (Intel Xeon).", "r²SCAN single point with independent-particle optics (9 atoms, 180 k-points, 22,500-point k-mesh for the optics, 54 bands): 63 s on 16 vCPUs (Intel Xeon).", "r²SCAN single point with independent-particle optics (9 atoms, 180 k-points, 54 bands, k·p interpolation between the k-points): 38 s on 4 vCPUs (Intel Xeon).", "Together these used 4.5 vCPU-hours."]}}